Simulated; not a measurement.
{"formula": "Co3Ir", "space_group": "Imm2", "property": "magnetic ground state among collinear orders", "method": {"name": "r²SCAN", "program": "dft", "known_error": "On metals of V to Ni other than oxides and halides in our tests, it told rightly whether a magnet has a net moment or is an antiferromagnet in 82 of 96, made strong magnets' net moments 14% too large on average, and gave moments to 13 of 22 that have no magnetic order. Its competing phases and elements may have used one too. Put on one zero, their energies agreed within 0.13 meV per atom in nine of ten, but about one magnetic run in fifty ended in another state."}, "notes": ["The moments are spins alone, and a site's is that within a sphere whose radius is about 0.4 of its atom's shortest bond.", "A label such as Co1 counts that element's sites, in the structure's order.", "The values with spin–orbit coupling rest on a further run, with no atom moved and the spins started along c. All the others leave it out.", "Moments that are too large can reverse the polarisation's sign, as they do in iron.", "r²SCAN puts the magnetic metals Cr, Fe and Co too low in energy beside many of their compounds, so one that has been made can seem unstable, most of all where that element is among its competing phases.", "In our tests r²SCAN made most magnetic metals' net moments too large, a few by over half. A weak moment can be several times too large, and even a large one may not be real."], "caution": "Some of these results are doubtful; see the notes after them.", "values": {"magnetic_order": "ferromagnetic", "kind_of_order_is_decided_in_this_method": true, "net_moment_μB_per_formula_unit": 6.0, "magnetisation_T": 1.48, "site_moments_μB": {"Co1": 1.89, "Co2": 1.99, "Ir": 0.56}, "spin_polarisation_at_fermi_level_percent": -37, "with_spin_orbit": {"sizes_of_spin_moments_μB": {"Co": 1.94, "Ir": 0.52}, "net_spin_moment_μB_per_formula_unit": 5.93}, "without_it_on_the_same_k_points": {"sizes_of_spin_moments_μB": {"Co": {"from": 1.89, "to": 1.99}, "Ir": 0.56}, "net_spin_moment_μB_per_formula_unit": 5.99}, "list_of_orders": [{"order": "parallel spins", "energy_meV_per_magnetic_atom": 0}, {"order": "spins opposed in half of the Co1–Co2 pairs at 2.49 Å, none of the Co2–Co2 pairs at 2.56 Å and half of the Co1–Co2 pairs at 3.56 Å", "energy_meV_per_magnetic_atom": 141}, {"order": "spins opposed in none of the Co1–Co2 pairs at 2.49 Å, all of the Co2–Co2 pairs at 2.56 Å and all of the Co1–Co2 pairs at 3.56 Å", "energy_meV_per_magnetic_atom": 211}, {"order": "spins opposed in all of the Co1–Co2 pairs at 2.49 Å, none of the Co2–Co2 pairs at 2.56 Å and all of the Co1–Co2 pairs at 3.56 Å", "energy_meV_per_magnetic_atom": 224}]}, "structure": {"cell": {"a": 2.616, "b": 8.205, "c": 4.392}, "sites": [["Co", "2a", 0, 0, 0], ["Co", "4d", 0, 0.2555, 0.3465], ["Ir", "2b", 0, 0.5, 0.9954]], "relaxed_in": "r²SCAN", "starting_structure": "a calculated one from the Alexandria database"}, "ground_state": {"method": "r²SCAN", "program": "dft", "energy_above_hull_meV_per_atom": 23}, "notes_on_the_results": {"notes": ["By their coarse meshes of k-points, the list's energies can be several meV off.", "The polarisation is averaged over about 0.1 eV, and is negative since it favours the minority spin.", "Another structure of this formula, one built by analogy with a form of Mn₃Ir, in space group P6_3/mmc, lies 7 meV per atom below the crystal.", "This is the lowest state found from 12 collinear starts. The list's distances and energies, per Co, are from rougher runs with fewer k-points, on the structure relaxed from parallel spins. With the two compared states relaxed and with the full k-points, the best other state lies 116 meV per Co higher. The list leaves out further states, from +239 up."]}}